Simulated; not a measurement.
{"formula": "SrP4", "space_group": "P2_1/c", "property": "spin–orbit splittings at the band edges", "method": {"name": "r²SCAN with spin–orbit coupling", "program": "dft", "known_error": "In our tests on 11 semiconductors with no atom heavier than tellurium, r²SCAN's split-off energies were typically 5% under the measured ones (in Carrier and Wei, arXiv:cond-mat/0403409), while its gaps are usually too narrow, and its spin splittings have had only one test against measurement (Sakano et al., arXiv:1205.3005)."}, "notes": ["The bands, and so the gap, were made self-consistent with spin–orbit coupling, with no atom moved.", "The crystal has an inversion, which with time reversal keeps every level twofold, so no band's spins are split.", "Coordinates of k are in the reciprocal axes of the conventional cell."], "caution": "The crystal's structure or ground state is in some doubt; see the notes after the results.", "values": {"r²SCAN_gap_without_the_coupling_eV": 0.38, "r²SCAN_gap_with_the_coupling_eV": 0.38, "valence_top_at": "zone-boundary point k = (0.5, 0, 0)", "conduction_bottom_at": "Γ", "valence_spin_splitting_meV": 0, "valence_spin_splitting_coefficient_α_eV_Å": 0, "conduction_spin_splitting_meV": 0, "conduction_spin_splitting_coefficient_α_eV_Å": 0}, "structure": {"cell": {"a": 6.064, "b": 5.286, "c": 7.908, "beta": 98.25}, "sites": [["Sr", "2a", 0, 0, 0], ["P", "4e", 0.3051, 0.2032, 0.7635], ["P", "4e", 0.4076, 0.5907, 0.102]], "relaxed_in": "r²SCAN+rVV10", "starting_structure": "a calculated one from the Alexandria database"}, "ground_state": {"method": "r²SCAN+rVV10", "program": "dft", "energy_above_hull_meV_per_atom": 81, "magnetic_order": "none"}, "notes_on_the_results": {"notes": ["Without the coupling, neither edge is a threefold level that lies clear of the other bands, so no split-off energy is given.", "The remaining notes are on the crystal's structure and ground state.", "In r²SCAN+rVV10, a gap as narrow as this crystal's is often half the real one, or less."]}, "run_times": {"this_property": ["r²SCAN single point, 2 runs (10 atoms): 7 s (36 k-points) and 10 s (150 k-points) on 4 vCPUs (AMD EPYC).", "r²SCAN single point with band energies (10 atoms, 90 k-points, bands at 175 k-points): 5 s on 16 vCPUs (AMD EPYC).", "r²SCAN single point with band energies, 2 runs (10 atoms, 90 k-points): 12 s (bands at 11 k-points) and 13 s (bands at 22 k-points) on 4 vCPUs (AMD EPYC).", "r²SCAN+SOC single point with band energies (10 atoms, 60 k-points, with a search for the band edges over many further k-points): 12 s on 16 vCPUs (AMD EPYC).", "Together these used 7.3 vCPU-minutes."]}}